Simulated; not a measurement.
{"formula": "BeO", "space_group": "P6_3mc", "property": "the elastic constants, and the bulk, shear and Young's moduli", "method": {"name": "small strains, starting from the crystal as relaxed in rev-vdW-DF2", "program": "VASP 6.6.1", "run_in": "rev-vdW-DF2", "as_run": ["VASP strained the relaxed crystal, in rev-vdW-DF2."], "in_general": "The cell is strained slightly along each independent direction, its atoms are relaxed, and the elastic constants are read from the stresses, in the ground state's own method and magnetic order. The moduli are Hill's means for a dense polycrystal at 0 K. They say how a perfect crystal gives at first, and nothing of when it yields or breaks. Our DFT code, VASP or ABINIT gives the forces and stresses, and our own scripts fit the constants to them. Outside our DFT code they also relax the atoms, and they correct VASP's stress for its cutoff."}, "notes": ["VASP strained the relaxed crystal, in rev-vdW-DF2."], "values": {"bulk_modulus_in_GPa": 214, "shear_modulus_in_GPa": 157, "Young's_modulus_in_GPa": 379}, "structure": {"cell": {"a": 2.705, "c": 4.395}, "sites": [["Be", "2b", "1/3", "2/3", 0], ["O", "2b", "1/3", "2/3", 0.3776]], "relaxed_in": "rev-vdW-DF2", "starting_structure": "a measured one from the Crystallography Open Database"}, "notes_on_the_results": {"notes": ["Elastic constants in GPa (atoms relaxed under strains of about 1%, x along a and y in the plane of a and b): C₁₁ = 438, C₁₂ = 119, C₁₃ = 83.3, C₃₃ = 477, C₄₄ = 139.", "A polycrystal, by Hill's mean: bulk modulus 214 GPa, shear modulus 157 GPa, Young's modulus 379 GPa, Poisson's ratio 0.20."]}, "run_times": {"this_calculation": ["The learned potential PET-OMat, finite-difference Hessian to precondition DFT's relaxation, 4 runs (4 atoms): 9 to 10 s each on 4 vCPUs (AMD EPYC), summing to 38 s.", "VASP, rev-vdW-DF2 relaxation in a fixed cell for the elastic constants, 4 runs (4 atoms, 847 k-points): from 17 s (2 steps) to 52 s (3 steps) on 16 vCPUs (AMD EPYC), summing to 2.3 min.", "Together these used 40 vCPU-minutes."]}}